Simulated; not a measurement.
{"formula": "TiCo5", "space_group": "Cmmm", "property": "relaxed structure and formation energy", "method": {"name": "r²SCAN", "program": "dft", "known_error": "On magnetic metals in our tests, it missed measured formation enthalpies by 0.08 eV per atom and volumes by 2% on average. Its competing phases and elements may have used any of our builds. Put on one zero, their energies agreed within 0.13 meV per atom in nine of ten, but about one magnetic run in fifty ended in another state."}, "notes": ["A learned potential took the relaxation's first steps, and DFT finished it. No distortion of lower symmetry was looked for, except any that an order of spins or orbitals brings, so the crystal may be unstable against one.", "The hull is built from a list of measured and predicted phases of these elements, in the same method. Most of those were relaxed by a learned potential and then loosely by DFT, which in a few left the potential's cell as it was.", "In our tests the cohesive energies of 22 transition metals missed by 0.4 eV per atom on average, and a compound carries its elements' errors in proportion.", "The states at the Fermi level are averaged over about 0.1 eV.", "A label such as Co1 counts that element's sites, in the structure's order.", "The formation energy is relative to ω-Ti (lower in r²SCAN than its usual form) and ferromagnetic fcc Co (lower in r²SCAN than its usual form).", "Our list of phases has no other structure of this formula, so none was compared.", "r²SCAN puts the magnetic metals Cr, Fe and Co too low in energy beside many of their compounds, so one that has been made can seem unstable, most of all where that element is among its competing phases. In our tests, the formation energies of CoSb, Co₂P, Zr₂Co, HfCo₂, FeGe, FeSi and Cr₃Si lay about 0.1 to 0.2 eV per atom above measured ones, but those of Pt's alloys with Cr or Fe (CrPt₃, FePt, FePt₃ and Fe₃Pt) lay about as far below.", "r²SCAN can give a metal moments that are too large, or that the real one lacks, and can choose the wrong order."], "values": {"formation_energy_eV_per_atom": -0.097, "energy_above_hull_meV_per_atom": 39, "cohesive_energy_eV_per_atom": 4.82, "band_gap_eV": 0.0, "states_at_fermi_level_per_eV_per_atom": 0.64, "unenhanced_sommerfeld_coefficient_mJ_per_K2_per_mol_of_atoms": 1.5, "density_g_per_cm3": 8.31, "volume_Å3_per_atom": 11.41, "magnetic_order": "ferrimagnetic", "kind_of_order_is_decided_in_this_method": true, "net_moment_μB_per_formula_unit": 6.88, "dimensions_of_bonding": 3, "is_polar": false, "nearest_neighbours_Å": {"Co–Co": 2.41, "Ti–Co": 2.5}, "neighbours": {"Ti": "12 Co (4 at 2.50, 4 at 2.59 and 4 at 2.62 Å) [cuboctahedron]", "Co1": "4 Ti at 2.50 Å and 8 Co (4 at 2.59 and 4 at 2.62 Å) [cuboctahedron]", "Co2": "10 Co at 2.41 to 2.62 Å and 2 Ti at 2.59 Å [cuboctahedron]", "Co3": "10 Co at 2.42 to 2.59 Å and 2 Ti at 2.62 Å [cuboctahedron]"}, "shortest_distances_of_other_pairs_Å": {"Ti–Ti": 3.48}, "lowest_mixture_of_other_formulas": [{"formula": "Co", "share_of_atoms": 0.667}, {"formula": "TiCo", "space_group": "Pm-3m", "share_of_atoms": 0.333, "formation_energy_eV_per_atom": -0.408, "structure_is_from": "the Materials Project"}], "energy_above_that_mixture_meV_per_atom": 39}, "structure": {"cell": {"a": 3.483, "b": 10.996, "c": 3.575}, "sites": [["Ti", "2a", 0, 0, 0], ["Co", "2c", 0.5, 0, 0.5], ["Co", "4i", 0, 0.3259, 0], ["Co", "4j", 0, 0.1739, 0.5]], "relaxed_in": "r²SCAN", "before_relaxation": {"source": "a calculated one from the Alexandria database", "space_group": "Cmmm", "cell": {"a": 3.546, "b": 10.923, "c": 3.547}, "sites": [["Ti", "2a", 0, 0, 0], ["Co", "2c", 0.5, 0, 0.5], ["Co", "4i", 0, 0.326, 0], ["Co", "4j", 0, 0.1741, 0.5]]}}, "notes_on_the_results": {"notes": ["The relaxed crystal is itself among the listed phases, one from Alexandria."]}, "run_times": {"relaxation_and_ground_state": ["The learned potential PET-OMat, first guess at the structure, which DFT may not use (6 atoms): 9 s on 4 vCPUs (AMD EPYC).", "r²SCAN single point, 3 runs (6 atoms, spin-polarised): from 11 s (160 k-points) to 52 s (672 k-points, light settings) on 4 vCPUs, summing to 94 s.", "r²SCAN single point, 3 runs (spin-polarised, light settings): from 48 s (6 atoms, 672 k-points) to 3.0 min (12 atoms, 336 k-points) on 16 vCPUs, summing to 4.8 min.", "r²SCAN single point (12 atoms, 384 k-points, spin-polarised, light settings): 2.3 min on one H100 GPU.", "r²SCAN relaxation (6 atoms, 576 k-points, spin-polarised, 7 steps): 21 s on 4 vCPUs (AMD EPYC 9R45).", "r²SCAN relaxation, 2 runs (spin-polarised): 22 s (12 atoms, 288 k-points, 6 steps) and 24 s (6 atoms, 1,344 k-points, 4 steps) on 16 vCPUs.", "r²SCAN relaxation (12 atoms, 288 k-points, spin-polarised, 8 steps): 5 s on one H100 GPU.", "r²SCAN single point, 23 runs: from 6 s (6 atoms, 672 k-points, light settings) to 5.2 min (12 atoms, 378 k-points, spin-polarised, light settings) on 4 vCPUs, summing to 20 min.", "r²SCAN single point, 2 runs (12 atoms, 336 k-points, spin-polarised, light settings): 6 to 7 s each on 16 vCPUs.", "r²SCAN single point (12 atoms, 756 k-points, spin-polarised): 4 s on one H100 GPU.", "r²SCAN single point, with its SCF unconverged, 2 runs (12 atoms, spin-polarised, light settings): 12 min (384 k-points) and 13 min (336 k-points) on 4 vCPUs.", "r²SCAN single point with band energies (6 atoms, 1,344 k-points, bands at 491 k-points, spin-polarised): 36 s on 4 vCPUs (AMD EPYC 9R45).", "Together these used 4.7 vCPU-hours and 2.5 min of an H100."]}}